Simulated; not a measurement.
{"material": "amorphous Zr₅₁Ti₃₉Hf₁₀ oxide", "nominal_atomic_percent": {"Hf": 3.33, "O": 66.67, "Ti": 13.0, "Zr": 17.0}, "how_its_cells_were_made": "The learned potential PET-MAD-S 1.6 cooled 6 melts of about 100 atoms (starting temperature 3600 to 4000 K) at 78 to 88 K/ps, with its pressure corrected to DFT's, to 45% of their starting temperature, and then to 300 K in a few ps. VASP, in r²SCAN+rVV10 without spin, then relaxed each glass's atoms and volume at 0 K. Springs kept the hot anions from pairing. So fast a quench leaves more disorder than a real glass has, and the composition may really crystallise or unmix.", "cell": "Number 5 of 6. One cell's values scatter about the glass's.", "atoms_in_the_cell": {"Hf": 4, "O": 68, "Ti": 13, "Zr": 17}, "structure": {"method": "A learned potential's quench, last relaxed in r²SCAN+rVV10 by our DFT code.", "cubic_cell_side_angstrom": 10.622, "positions_angstrom": {"Hf": [[5.32, 3.67, 3.96], [3.2, 6.29, 6.9], [2.59, 9.65, 6.99], [1.4, 1.62, 8.97]], "O": [[6.03, 0.17, 9.29], [4.02, 3.39, 9.07], [9.43, 5.36, 4.87], [5.91, 1.65, 3.15], [10.58, 2.77, 1.66], [9.16, 2.61, 4.38], [3.17, 1.52, 2.31], [10.03, 3.3, 6.52], [10.34, 5.94, 7.6], [5.39, 5.7, 4.21], [6.81, 5.78, 0.73], [4.56, 6.86, 0.25], [3.96, 4.38, 6.4], [1.48, 7.66, 7.08], [7.61, 2.05, 10.04], [4.06, 2.15, 5.0], [3.36, 7.03, 2.88], [0.02, 5.84, 10.12], [1.46, 9.42, 2.17], [1.98, 8.06, 10.45], [9.24, 0.55, 6.97], [10.02, 2.09, 9.11], [1.22, 3.7, 8.68], [7.07, 0.75, 5.7], [8.11, 2.78, 1.84], [10.5, 8.43, 9.28], [7.35, 5.4, 6.4], [3.53, 8.44, 8.33], [5.65, 2.09, 7.82], [7.17, 9.97, 3.71], [8.67, 4.42, 10.25], [4.04, 9.94, 0.56], [6.43, 3.2, 5.6], [5.67, 8.28, 9.27], [3.71, 7.92, 5.82], [1.9, 10.1, 5.17], [4.57, 10.2, 6.54], [0.84, 4.91, 2.85], [4.37, 10.02, 3.39], [0.9, 10.46, 7.83], [0.5, 0.26, 10.55], [8.69, 10.42, 9.5], [2.75, 4.69, 0.97], [3.19, 0.58, 8.65], [6.66, 8.04, 5.61], [9.03, 5.9, 2.02], [5.17, 6.34, 7.71], [3.24, 4.19, 3.65], [9.57, 0.14, 4.46], [2.13, 2.46, 0.02], [6.89, 9.26, 0.92], [7.92, 3.29, 7.63], [8.92, 7.91, 4.29], [7.31, 9.52, 7.58], [1.81, 5.35, 5.56], [5.18, 1.92, 0.46], [6.74, 7.36, 2.78], [2.51, 5.91, 8.8], [8.85, 0.18, 1.84], [7.5, 4.4, 3.79], [6.22, 4.62, 9.32], [5.39, 4.18, 1.99], [9.67, 8.54, 6.69], [1.79, 2.07, 6.73], [7.86, 7.29, 9.66], [1.29, 2.57, 4.26], [1.2, 7.41, 4.22], [9.7, 8.24, 1.08]], "Ti": [[2.59, 3.19, 5.5], [2.64, 4.23, 9.84], [7.15, 9.34, 9.82], [0.85, 6.91, 8.87], [0.62, 9.16, 0.59], [3.78, 8.44, 10.19], [8.31, 3.86, 5.76], [4.66, 1.49, 9.27], [6.13, 6.45, 9.74], [9.87, 9.72, 8.13], [4.56, 0.66, 1.79], [8.94, 6.18, 0.25], [2.14, 5.79, 3.7]], "Zr": [[5.8, 4.19, 7.35], [5.24, 0.51, 4.89], [7.52, 1.2, 8.07], [9.85, 4.09, 8.5], [0.03, 1.55, 5.53], [6.72, 3.58, 0.46], [8.23, 8.75, 2.41], [1.95, 3.14, 2.03], [9.36, 1.55, 0.39], [5.49, 8.44, 7.16], [7.4, 6.4, 4.54], [10.55, 6.92, 5.72], [8.21, 9.58, 5.6], [8.01, 1.21, 3.37], [5.18, 6.23, 2.18], [9.48, 4.17, 2.9], [2.59, 8.92, 3.68]]}}, "density": {"method": "The volume that VASP's r²SCAN+rVV10 gave after the learned potential's quench.", "known_error": "It was 4% from the measured density (root mean square) in 45 oxide glasses and dense films.", "g_per_cm3": 5.51}, "thermal_conductivity": {"method": "Calculated by the harmonic theory of Allen and Feldman, in r²SCAN+rVV10 without spin, by our plane-wave PAW DFT code. That relaxed the cell's atoms again at its volume, to 0.003 eV/Å, and found its force constants by perturbation theory, at 500 eV and Γ. They were interpolated to 4×4×4 wavevectors, with the long-ranged forces of the Born charges. A mode's diffusivity sums its couplings to the others by the heat flux, and we gave that sum's delta function a Gaussian's standard deviation of 1.2 meV, which is four spacings of the lower half of the modes. The modes have Bose–Einstein statistics, and the structure is frozen at every temperature. Anharmonicity, the long free paths of sound waves, any electrons' heat and a film's interfaces are left out.", "known_error": "It usually reads low, and it failed its check on films. For about 55 bulk oxide glasses at room temperature, it gave a median 0.8 of the measured value, and 0.65 to 1.1 for eight in ten. About a quarter of those were measured as diffusivities, which we multiplied by our own heat capacities. For 19 oxide and nitride films the median was 0.8 too, but that range was 0.5 to 1.6, and it predicted the changes between one laboratory's films no better than assuming none. In–Zn and In–Ga–Zn oxides read 0.45 to 0.75, and no oxide of Hf or Zr could be checked. Other temperatures are nearly unchecked, and the cold values can be much lower still, as Si₃N₄'s was at 100 K.", "at_300_k_w_per_m_k": 0.999, "along_x_y_and_z_at_300_k_w_per_m_k": [0.997, 0.99, 1.01], "by_temperature_w_per_m_k": {"100 K": 0.448, "150 K": 0.655, "200 K": 0.81, "250 K": 0.92, "300 K": 0.999, "400 K": 1.1, "500 K": 1.15, "600 K": 1.18}}, "dielectric_response": {"method": "Perturbation theory in r²SCAN+rVV10 by our DFT code, on a shifted 2×2×2 mesh, with the ions' part from the harmonic modes at Γ. One soft mode can dominate that part in a cell.", "known_error": "These weren't themselves checked against measurements. In 356 oxide cells both constants were a median 2% above those of a method in VASP, whose static constant erred by about 25% against measured oxides. That one was 1.6 to 1.8 times too high for five of nine films with much La or Zr, and only 0.4 to 0.6 of the four highest measured constants, those of Nb₂O₅, SrTa₂O₆, LaLuO₃ and a bismuth borate.", "electronic_dielectric_constant": 5.03, "static_dielectric_constant": 25.7, "mean_born_charges_e": {"Hf": 5.13, "O": -2.58, "Ti": 4.94, "Zr": 5.34}}, "run_times": ["r²SCAN+rVV10 relaxation, perturbation theory with a field and Allen–Feldman sums in our DFT code (102 atoms): 663 s on 16 vCPUs (AMD EPYC)."]}